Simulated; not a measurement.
{"film": "silicon-rich hydrogenated amorphous silicon nitride (SiN:H) with 13% H", "guest": "Hf", "method": "Plane-wave PAW DFT in our DFT code, at Γ, in fixed periodic cells with one added atom of the guest. Many starts were proposed by a learned potential, and r²SCAN found every structure here, with a cutoff of 330 eV, coarse grids and a held total spin. Energies are single points at those structures, with a free spin and the program's search for lower electronic states, in r²SCAN, r²SCAN+rVV10 and PBEsol at 570 eV, and in HSE06 and DD-PBE0 at 510 eV. (The cutoffs are smooth, and the program's warnings quote their upper ends, 10% higher.) Another method may prefer another site, spin or path than r²SCAN's. DD-PBE0 is PBE0 with 1/ε∞ of exact exchange, here 0.25. A full shell with a wide gap was tested for a magnetic state only in r²SCAN. There is no spin–orbit coupling, and no thermal or zero-point term. A cell's highest filled and lowest empty Kohn–Sham levels are given where they lie at the guest, shifted for its images, which can put them outside the gap.", "cells": "The film is modelled by 5 periodic cells, with no surface, which were chosen from 12 for a low energy and a wide gap. Each was built from chosen groups, with no dangling bond, by Wooten, Winer and Weaire's bond switching on our own rough springs, at a chosen 2.6 g/cm³, so its chemistry is assumed, and a deposited film has more defects. The learned potential PET-MAD-S 1.6 then relaxed each, with or without a brief anneal, and kept whichever of 50 or more local disturbances lowered it, and r²SCAN+rVV10 relaxed it to zero stress. This record uses 2 of them.", "check_against_measurements": "We found no measured energy of solution or charge level to check these against. Ten ions' bonds in silica, two silicate glasses and As₂Se₃ were a mean of 3.7% from those in X-ray absorption, and mostly too long, which missed our mark of 3%. The measured ions have compensating charges nearby, which these lack, and six are in a glass of another composition.", "known_errors": "Cells scatter by a median 0.14 eV, and in 10 trials another seed's first search moved the stablest energy by a mean of 0.15 eV (each about 6% of a typical one), and at worst by 0.65 eV. In cells four times as large, 9 energies at charge +1 moved by a mean of 0.02 eV (about 1%), 16 at +2 by 0.10 eV (2%), and 10 at higher charges by 0.25 eV (5%), and at worst by 0.53 eV. About a tenth of charged sites have a potential that is centred away from the guest, and can be further off. VASP's r²SCAN, at the same structures, differed from 21 energies of solution by a mean of 0.04 eV (1.5%). A search twice as hard found a site over 0.1 eV lower for 16 of 81 charges, and ended that much higher for 3. Real films have rarer and deeper sites, and other defects, than a few small cells do, and their density may differ.", "film_alone": {"atoms_in_a_cell": {"Si": 52, "N": 56, "H": 16}, "density_g_per_cm3": 2.63, "r²SCAN_permittivity_at_Γ_as_a_median_of_three_cells": {"static": 7.06, "optical": 4.07}, "gap_at_Γ_eV": {"r²SCAN": 2.62, "r²SCAN+rVV10": 2.59, "PBEsol": 2.21, "HSE06": 3.29, "DD-PBE0": 4.03}, "flaws_summed_over_these_cells": {"Si with 3 bonds": 2}}, "definitions": "An energy of solution is that of moving one atom from its own crystal (hcp Hf, relaxed in each semilocal method on a dense mesh), or from the vacuum, to the lowest site found in a cell. Any electrons go to or from the middle of that method's gap. A real contact sets another Fermi level, and each eV higher adds the charge × 1 eV, so a negative energy needn't mean that the metal dissolves. A charge is the whole cell's, and needn't be the guest's oxidation state. Its images are corrected by Kumagai and Oba's scheme. Charges from 0 to +4 were tried. A learned potential relaxed over 100 starts in a cell, in its voids and its bonds, and at each charge r²SCAN relaxed the lowest few and some others. The guest replaces no atom, so a slow reaction with the film could end lower. A charge has values only if r²SCAN leaves no loose electron, hole or spin in the film in at least half of the cells, though the film's own bonds may take up or give a pair of electrons. A level under 0 or over the gap lies in a band. Two of the film's atoms count as bonded up to 0.33 Å over their covalent radii's sum, unless both are Si, Ge, B or P and they share two or more N, O or C neighbours. A bond is listed as broken or made only if their distance also changes by over 0.5 Å, and a metal's contacts with metals, Si or Ge aren't listed.", "stablest_charge_at_mid-gap": {"r²SCAN": "0", "r²SCAN+rVV10": "0", "PBEsol": "0", "HSE06": "0", "DD-PBE0": "0"}, "its_mean_energy_of_solution_eV": {"from_its_crystal": {"r²SCAN": -0.14, "r²SCAN+rVV10": -0.27, "PBEsol": -0.04}, "from_the_free_atom": {"r²SCAN": -6.5, "r²SCAN+rVV10": -6.95, "PBEsol": -7.1, "HSE06": -6.21, "DD-PBE0": -6.22}}, "references'_moments_μB": {"the_free_atom": 2.0}, "mean_charge_levels_over_the_valence_edge_eV": {"r²SCAN": {"+4/+2": -0.66, "+2/0": 0.6}, "r²SCAN+rVV10": {"+4/+2": -0.66, "+2/0": 0.6}, "PBEsol": {"+4/+2": -0.58, "+2/0": 0.49}, "HSE06": {"+4/+2": -0.24, "+2/0": 1.01}, "DD-PBE0": {"+4/+2": 0.12, "+2/0": 1.38}}, "methods_agree_on": {"the_stablest_charge": true, "the_sign_from_its_crystal": true, "the_sign_from_the_free_atom": true}, "by_charge": {"0": {"mean_from_its_crystal_eV": {"r²SCAN": -0.14, "r²SCAN+rVV10": -0.27, "PBEsol": -0.04}, "mean_from_the_free_atom_eV": {"r²SCAN": -6.5, "r²SCAN+rVV10": -6.95, "PBEsol": -7.1, "HSE06": -6.21, "DD-PBE0": -6.22}, "r²SCAN_lowest_sites": {"cell 1": {"from_its_crystal_eV": 0.13, "film's_bonds_changed": {"broken": {"Si–H": 1, "Si–Si": 1, "Si–N": 2}, "made": {"Si–Si": 1, "Si–H": 1}}, "neighbours_Å": "N 2.04, N 2.09, H 2.13, N 2.30, Si 2.70, N 2.83, N 2.85", "cell's_moment_μB": 0, "atoms_within_3.6_Å_of_the_guest_xyz": "N -1.00 -1.08 1.41; N 1.63 -0.99 -0.84; H -0.44 1.97 0.69; N -0.32 1.53 -1.68; Si 0.64 2.43 -0.37; Si -1.47 -1.35 -1.81; N 1.69 -1.26 1.89; N -2.79 0.54 0.17; H -1.27 1.89 -1.75; Si 0.15 -2.14 2.02; Si -2.59 -1.17 0.81; Si 2.60 -1.64 0.44; Si 0.00 0.74 -3.22; Si 2.21 -0.94 -2.45; N -0.78 -0.81 -3.30"}, "cell 2": {"from_its_crystal_eV": -0.42, "film's_bonds_changed": {"broken": {"Si–N": 4}, "made": {"Si–N": 2, "Si–Si": 1}}, "neighbours_Å": "N 2.11, N 2.14, H 2.17, N 2.34, N 2.57, Si 2.61, Si 3.06", "cell's_moment_μB": 0, "highest_filled_level": {"over_the_film's_valence_edge_eV": 0.49, "share_on_the_guest": 0.19}, "lowest_empty_level": {"over_the_film's_valence_edge_eV": 2.18, "share_on_the_guest": 0.38}, "atoms_within_3.6_Å_of_the_guest_xyz": "N -0.92 0.07 1.89; N 1.84 0.39 1.02; H 1.09 -0.88 -1.66; N -1.99 1.22 -0.18; N 1.12 2.21 -0.68; Si 0.79 -2.49 0.02; Si -1.53 1.65 1.50; Si 2.29 1.93 0.58; Si -1.68 -2.11 -1.44; N -0.35 2.91 1.41; Si 2.81 -0.92 1.44; N 2.43 -2.25 0.43; Si -2.20 2.06 -1.69; Si 1.36 -0.55 -3.14; Si -3.48 0.32 0.18; Si -1.70 -1.09 2.87; Si -0.05 3.52 -0.22"}}}, "+1": {"mean_from_its_crystal_eV": {"r²SCAN": 0.75, "r²SCAN+rVV10": 0.61, "PBEsol": 0.73}, "mean_from_the_free_atom_eV": {"r²SCAN": -5.62, "r²SCAN+rVV10": -6.08, "PBEsol": -6.33, "HSE06": -5.41, "DD-PBE0": -5.43}, "r²SCAN_lowest_sites": {"cell 1": {"from_its_crystal_eV": 1.13, "charge_correction_in_that_eV": 0.27, "film's_bonds_changed": {"broken": {"Si–N": 3}, "made": {"Si–N": 1}}, "neighbours_Å": "N 2.04, N 2.06, N 2.07, N 2.27, N 2.41", "cell's_moment_μB": 1.0, "guest's_Hirshfeld_moment_μB": 0.09, "highest_filled_level": {"over_the_film's_valence_edge_eV": -0.07, "share_on_the_guest": 0.05}, "lowest_empty_level": {"over_the_film's_valence_edge_eV": 1.1, "share_on_the_guest": 0.07}, "atoms_within_3.6_Å_of_the_guest_xyz": "N -1.32 -0.25 1.54; N 0.25 -1.98 -0.48; N 1.73 0.19 1.11; N -0.41 0.59 -2.15; N 0.32 2.35 -0.43; Si -2.26 0.65 -1.64; Si -2.31 1.19 1.56; Si 0.41 2.13 -2.13; Si -1.23 2.86 0.34; Si -0.80 -1.22 2.84; Si 0.76 -3.04 0.78; Si -0.67 -2.59 -1.82; Si 1.58 0.56 2.79; Si 3.22 0.51 0.24; Si -0.72 -0.79 -3.14"}, "cell 2": {"from_its_crystal_eV": 0.36, "charge_correction_in_that_eV": 0.27, "film's_bonds_changed": {"broken": {"Si–N": 4}, "made": {"Si–N": 2, "Si–Si": 1}}, "neighbours_Å": "N 2.07, N 2.09, H 2.20, N 2.33, N 2.50, Si 2.68, Si 3.39", "cell's_moment_μB": 1.0, "guest's_Hirshfeld_moment_μB": 0.25, "highest_filled_level": {"over_the_film's_valence_edge_eV": -0.27, "share_on_the_guest": 0.18}, "lowest_empty_level": {"over_the_film's_valence_edge_eV": 0.67, "share_on_the_guest": 0.19}, "atoms_within_3.6_Å_of_the_guest_xyz": "N 1.78 0.38 1.00; N -0.98 0.01 1.84; H 0.96 -0.91 -1.76; N -2.02 1.12 -0.25; N 1.05 2.13 -0.76; Si 0.65 -2.60 -0.11; Si -1.61 1.59 1.44; Si 2.24 1.91 0.50; N -0.41 2.83 1.33; Si 2.73 -0.97 1.37; N 2.27 -2.26 0.33; Si -1.85 -2.34 -1.61; Si -0.12 3.44 -0.30; Si -2.25 1.96 -1.77; Si -1.79 -1.17 2.80; Si 1.30 -0.61 -3.24; Si -3.53 0.27 0.13"}}}, "+2": {"mean_from_its_crystal_eV": {"r²SCAN": 1.28, "r²SCAN+rVV10": 1.12, "PBEsol": 1.2}, "mean_from_the_free_atom_eV": {"r²SCAN": -5.08, "r²SCAN+rVV10": -5.56, "PBEsol": -5.86, "HSE06": -4.93, "DD-PBE0": -4.95}, "r²SCAN_lowest_sites": {"cell 1": {"from_its_crystal_eV": 1.41, "charge_correction_in_that_eV": 0.98, "film's_bonds_changed": {"broken": {"Si–N": 2, "Si–H": 1}, "made": {"Si–Si": 1, "Si–N": 1}}, "neighbours_Å": "H 1.81, N 2.02, N 2.22, N 2.44, N 2.45, H 2.55, N 2.83", "cell's_moment_μB": 0, "lowest_empty_level": {"over_the_film's_valence_edge_eV": 1.22, "share_on_the_guest": 0.37}, "atoms_within_3.6_Å_of_the_guest_xyz": "H -0.82 -0.68 -1.47; N 0.87 1.34 -1.23; N -2.17 0.25 0.41; N -0.09 -2.42 0.30; N 1.22 -0.68 2.02; H -0.81 0.63 2.33; H -2.50 0.00 -0.53; N -0.76 2.66 0.60; Si 0.03 2.82 -0.98; Si 1.21 -2.36 1.56; Si -2.38 2.06 0.64; N 1.45 -1.98 -2.08; Si -0.15 -0.39 3.22; Si 1.21 -3.01 -0.78; H -0.65 -1.71 -2.97; Si 2.81 -0.92 -2.04"}, "cell 2": {"from_its_crystal_eV": 1.14, "charge_correction_in_that_eV": 0.88, "film's_bonds_changed": {"broken": {"Si–N": 4}, "made": {"Si–N": 3, "Si–Si": 1}}, "neighbours_Å": "N 2.02, N 2.08, H 2.21, N 2.33, N 2.46, Si 2.67", "cell's_moment_μB": 0, "lowest_empty_level": {"over_the_film's_valence_edge_eV": 1.15, "share_on_the_guest": 0.33}, "atoms_within_3.6_Å_of_the_guest_xyz": "N 1.72 0.40 0.99; N -1.08 -0.03 1.78; H 0.75 -0.92 -1.87; N -2.07 1.02 -0.36; N 0.99 2.07 -0.87; Si 0.46 -2.61 -0.25; Si -1.71 1.55 1.34; Si 2.19 1.91 0.40; N -0.50 2.76 1.20; N 2.08 -2.25 0.24; Si 2.62 -1.00 1.30; Si -0.19 3.37 -0.43; Si -1.91 -1.23 2.69; Si -2.31 1.88 -1.87; Si -3.56 0.13 0.00; Si 1.17 -0.66 -3.33"}}}, "+4": {"mean_from_its_crystal_eV": {"r²SCAN": 5.22, "r²SCAN+rVV10": 5.02, "PBEsol": 4.57}, "mean_from_the_free_atom_eV": {"r²SCAN": -1.14, "r²SCAN+rVV10": -1.66, "PBEsol": -2.49, "HSE06": -1.17, "DD-PBE0": -1.16}, "r²SCAN_lowest_sites": {"cell 1": {"from_its_crystal_eV": 5.64, "charge_correction_in_that_eV": 3.62, "film's_bonds_changed": {"made": {"Si–N": 1}}, "neighbours_Å": "H 1.80, H 2.07, N 2.18, N 2.21, N 2.31, N 2.34, N 2.62", "cell's_moment_μB": 0, "lowest_empty_level": {"over_the_film's_valence_edge_eV": -0.65, "share_on_the_guest": 0.53}, "atoms_within_3.6_Å_of_the_guest_xyz": "H 1.42 -0.94 -0.58; H -0.80 0.35 1.87; N -2.17 -0.06 -0.16; N 1.16 -0.95 1.63; N 0.93 0.92 -1.90; N -0.69 2.24 0.01; N -0.23 -2.60 -0.21; H -2.43 -0.35 -1.12; Si 1.94 -0.66 -2.02; Si -0.21 -0.73 2.84; Si 0.06 2.47 -1.61; Si -2.40 1.76 0.04; Si 1.09 -2.62 1.03; Si 2.86 -0.27 1.90; N 1.29 -2.14 -2.58"}, "cell 2": {"from_its_crystal_eV": 4.81, "charge_correction_in_that_eV": 3.34, "film's_bonds_changed": {"broken": {"Si–Si": 1, "Si–N": 2}, "made": {"Si–Si": 1, "Si–N": 1}}, "neighbours_Å": "N 2.05, N 2.09, N 2.26, N 2.29, N 2.38, N 2.43", "cell's_moment_μB": 0, "atoms_within_3.6_Å_of_the_guest_xyz": "N 1.58 -0.99 0.86; N -0.97 -1.74 -0.63; N 1.19 1.86 -0.49; N -1.48 -0.39 1.70; N -0.13 0.48 -2.33; N 0.70 1.16 2.02; Si -1.40 -2.14 0.98; H -2.43 0.63 -1.18; Si 0.77 2.66 1.03; Si 2.26 0.19 1.92; Si 0.62 2.06 -2.14; Si 2.45 -1.88 -0.33; Si -0.54 0.44 3.05; Si -1.89 0.39 -2.55; Si -1.05 -2.42 -2.27; Si 3.06 1.72 -0.46"}}}}, "charges_with_no_value": {"+3": "In r²SCAN a hole lies in the film, or in a new bond between its anions, in most or all of the cells."}, "doubts": ["Some of these results are doubtful; see the notes after them."], "notes_on_the_results": {"doubts": ["No lower charge than the stablest was tried.", "At charge 0 in cell 2, the guest binds to or undoes a flaw of the cell's own (Si with 3 bonds), which may hold some of the charge, and may be rarer in a real film.", "At charge +1 in cell 2, the guest binds to or undoes a flaw of the cell's own (Si with 3 bonds), which may hold some of the charge, and may be rarer in a real film.", "At charge +2 in cell 2, the guest binds to or undoes a flaw of the cell's own (Si with 3 bonds), which may hold some of the charge, and may be rarer in a real film."]}, "run_times": ["the guest's starting places, by geometry alone, 2 runs: 9 to 13 s each on 4 vCPUs (AMD EPYC 9755).", "relaxations with a learned potential, and not DFT, 20 runs (125 atoms): 3 to 22 s each on one shared H100.", "relaxations at each charge, in r²SCAN at the searches' cutoff, in our DFT code, 2 runs (125 atoms): 164 to 181 s each on one H100.", "single points in r²SCAN, then r²SCAN+rVV10, then PBEsol, with the search for lower states, in our DFT code, 10 runs (124 to 125 atoms): 68 to 220 s each on 8 vCPUs (AMD EPYC, AMD EPYC 9755, Intel Xeon).", "single points in HSE06, then DD-PBE0, with the search for lower states, in our DFT code, 2 runs (124 atoms): 13 to 14 s each on one H200.", "relaxations at each charge, in r²SCAN at the searches' cutoff, in our DFT code, 2 runs (125 atoms): 543 to 1,357 s each on 4 vCPUs (AMD EPYC 9755).", "single points in HSE06, then DD-PBE0, with the search for lower states, in our DFT code, 8 runs (125 atoms): 22 to 29 s each on one H100.", "relaxations of the film with the guest taken out, in r²SCAN at the searches' cutoff, in our DFT code, 2 runs (124 atoms): 444 to 488 s each on 4 vCPUs (AMD EPYC 9755).", "single points in r²SCAN, with the search for lower states, in our DFT code, 2 runs (124 atoms): 188 to 238 s each on 8 vCPUs (AMD EPYC 9755).", "the free atom in r²SCAN, in our DFT code (1 atoms): 132 s on 8 vCPUs (AMD EPYC).", "the free atom in r²SCAN+rVV10, in our DFT code (1 atoms): 177 s on 8 vCPUs (AMD EPYC).", "the free atom in PBEsol, in our DFT code (1 atoms): 54 s on 8 vCPUs (AMD EPYC).", "the free atom in HSE06, in our DFT code (1 atoms): 108 s on 8 vCPUs (AMD EPYC).", "the free atom in DD-PBE0, in our DFT code (1 atoms): 132 s on 8 vCPUs (AMD EPYC 9755).", "the guest's own crystal, relaxed in r²SCAN, in our DFT code (2 atoms): 23 s on 8 vCPUs (AMD EPYC).", "the guest's own crystal, relaxed in r²SCAN+rVV10, in our DFT code (2 atoms): 26 s on 8 vCPUs (AMD EPYC).", "the guest's own crystal, relaxed in PBEsol, in our DFT code (2 atoms): 13 s on 8 vCPUs (AMD EPYC)."]}